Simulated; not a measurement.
{"formula": "LiBeN2H5F4", "space_group": "Pna2_1", "property": "relaxed structure and formation energy", "method": {"name": "r²SCAN", "program": "dft", "known_error": "On compounds other than oxides and halides in our tests, it missed measured formation enthalpies by 0.06 eV per atom and volumes by 1.6% on average. Its competing phases and elements may have used any of our builds. Put on one zero, their energies agreed within 0.13 meV per atom in nine of ten, but about one magnetic run in fifty ended in another state."}, "notes": ["The hull is built from a list of measured and predicted phases of these elements, in the same method. Most of those were relaxed by a learned potential and then loosely by DFT, which in a few left the potential's cell as it was.", "The formation energy leaves out zero-point energy, which matters with so much hydrogen, and in our tests those of compounds rich in N–H bonds lay 0.06 to 0.19 eV per atom below their measured enthalpies.", "A label such as N1 counts that element's sites, in the structure's order.", "Our list of phases has no other structure of this formula, so none was compared.", "The gap in r²SCAN is typically 20 to 30% too narrow, by our tests."], "values": {"formation_energy_eV_per_atom": -1.681, "energy_above_hull_meV_per_atom": 107, "cohesive_energy_eV_per_atom": 4.0, "band_gap_eV": 6.3, "gap_is_direct": true, "least_direct_gap_eV": 6.3, "density_g_per_cm3": 1.91, "volume_Å3_per_atom": 8.37, "magnetic_order": "none", "dimensions_of_bonding": 3, "is_polar": true, "nearest_neighbours_Å": {"N–H": 1.02, "Be–F": 1.53, "Li–F": 1.83}, "neighbours": {"Li": "4 F (2 at 1.83, 1 at 1.86 and 1 at 1.89 Å) [LiF₄ tetrahedron, angles 100 to 116°]", "Be": "4 F at 1.53 to 1.58 Å [BeF₄ tetrahedron]", "N1": "2 H at 1.02 and 1.03 Å (107° apart) and 1 N at 1.44 Å", "N2": "3 H at 1.03 Å and 1 N at 1.44 Å", "H1": "1 N at 1.03 Å, facing 1 N at 1.97 Å (N–H···N 169°)", "H2, H3 and H5": "1 N at 1.03 Å, facing 1 F at 1.77 to 1.93 Å (N–H···F 151 to 171°)", "H4": "1 N at 1.02 Å, facing 1 F at 2.09 Å (N–H···F 130°)", "F1, F2, F3 and F4": "1 Be at 1.53 to 1.58 Å and 1 Li at 1.83 to 1.89 Å"}, "shortest_distances_of_other_pairs_Å": {"Li–Be": 3.05}, "lowest_mixture_of_other_formulas": [{"formula": "(NH4)2BeF4", "space_group": "Pnma", "share_of_atoms": 0.449, "formation_energy_eV_per_atom": -1.473, "structure_is_from": "the Materials Project"}, {"formula": "NH4Li2Be2F7", "space_group": "Pnma", "share_of_atoms": 0.274, "formation_energy_eV_per_atom": -2.482, "structure_is_from": "the Materials Project"}, {"formula": "Be(NH3)2F2", "space_group": "P2_1/c", "share_of_atoms": 0.141, "formation_energy_eV_per_atom": -1.254, "structure_is_from": "the Materials Project"}, {"formula": "LiF", "space_group": "Fm-3m", "share_of_atoms": 0.086, "formation_energy_eV_per_atom": -3.171, "structure_is_from": "the Materials Project"}, {"formula": "N2", "space_group": "Pa-3", "share_of_atoms": 0.051, "formation_energy_eV_per_atom": -0.016, "structure_is_from": "the Materials Project"}], "energy_above_that_mixture_meV_per_atom": 107}, "measured": ["Measured at an unlisted temperature: a = 9.811 Å, b = 8.800 Å and c = 5.139 Å (Anderson and Brown, Acta Crystallographica B 31, 1500, 1975; COD 2106654). The relaxed volume is 1.9% smaller. In the measured cell, the relaxed fractional coordinates put every atom but H within 0.12 Å of its measured place, and every H within 0.18 Å. A measured place of H is often rough, above all where it was found with X-rays, which hardly see H and put it too near the atom that it is bonded to.", "Measured: density 1.87 g/cm³.", "Measured: volume 8.61 Å³/atom (diffraction).", "Measured: volume 8.53 Å³/atom (diffraction)."], "structure": {"cell": {"a": 9.789, "b": 8.807, "c": 5.046}, "sites": [["Li", "4a", 0.1817, 0.0635, 0], ["Be", "4a", 0.158, 0.8712, 0.4995], ["N", "4a", 0.0222, 0.5868, 0.9861], ["N", "4a", 0.0562, 0.275, 0.4916], ["H", "4a", 0.0099, 0.5397, 0.8009], ["H", "4a", 0.0265, 0.1986, 0.349], ["H", "4a", 0.0463, 0.2265, 0.6766], ["H", "4a", 0.122, 0.6174, 0.0039], ["H", "4a", 0.1575, 0.3009, 0.4593], ["F", "4a", -0.0025, 0.8587, 0.4821], ["F", "4a", 0.195, 0.8868, 0.8003], ["F", "4a", 0.2029, 0.015, 0.3496], ["F", "4a", 0.2215, 0.7274, 0.3803]], "relaxed_in": "r²SCAN", "before_relaxation": {"source": "a measured one from the Crystallography Open Database", "space_group": "Pna2_1", "cell": {"a": 9.811, "b": 8.8, "c": 5.139}, "sites": [["Li", "4a", 0.1787, 0.0647, 0], ["Be", "4a", 0.1585, 0.874, 0.4702], ["N", "4a", 0.0228, 0.5893, 0.9689], ["N", "4a", 0.0582, 0.2781, 0.4631], ["H", "4a", 0.019, 0.549, 0.7954], ["H", "4a", 0.028, 0.208, 0.3364], ["H", "4a", 0.055, 0.225, 0.6494], ["H", "4a", 0.116, 0.616, 0.0144], ["H", "4a", 0.153, 0.305, 0.4334], ["F", "4a", 0.0001, 0.8584, 0.4539], ["F", "4a", 0.1963, 0.8942, 0.7739], ["F", "4a", 0.2015, 0.0123, 0.3214], ["F", "4a", 0.2263, 0.7296, 0.3681]]}}, "notes_on_the_results": {"notes": ["DFT reaches this structure both by itself and after a learned potential has taken the relaxation's first steps. No distortion of lower symmetry was looked for, except any that an order of spins or orbitals brings, so the crystal may be unstable against one.", "Through its 4 F, Li shares corners with 4 Be. Through its 4 F, Be shares corners with 4 Li. That count leaves out N.", "The formation energy is relative to bcc Li, hcp Be, N₂ molecules, H₂ molecules and F₂ molecules.", "The relaxed crystal is itself among the listed phases, one from the Materials Project, and the Materials Project or the COD lists a sample in its space group.", "No moments survive from a start with parallel spins.", "The band gap is direct, at a point near k = (0, 0.17, 0). The valence bands are as high at Γ, to within 0.01 eV. Here k is in the reciprocal axes of the conventional cell."]}, "run_times": {"relaxation_and_ground_state": ["The learned potential PET-MAD, first guess at the structure, which DFT may not use (52 atoms): 22 s on 4 vCPUs (AMD EPYC).", "r²SCAN single point, 2 runs (52 atoms, 24 k-points, spin-polarised): 14 s each on 16 vCPUs (AMD EPYC).", "r²SCAN relaxation, 4 runs (52 atoms): from 13 s (16 k-points, 5 steps) to 32 s (24 k-points, 8 steps) on 16 vCPUs (AMD EPYC), summing to 82 s.", "r²SCAN single point with band energies, 2 runs (52 atoms, 24 k-points): 13 s (bands at 10 k-points) and 24 s (bands at 35 k-points) on 16 vCPUs (AMD EPYC).", "Together these used 41 vCPU-minutes."]}}